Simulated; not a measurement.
{"formula": "Cs2As2OF10", "space_group": "P2_1/m", "property": "relaxed structure and formation energy", "method": {"name": "r²SCAN", "program": "dft", "known_error": "On oxides and halides in our tests, it missed measured formation enthalpies by 0.07 eV per atom and volumes by 1% on average. Its competing phases and elements may have used any of our builds. Put on one zero, their energies agreed within 0.13 meV per atom in nine of ten, but about one magnetic run in fifty ended in another state."}, "notes": ["A learned potential took the relaxation's first steps, and DFT finished it. No distortion of lower symmetry was looked for, except any that an order of spins or orbitals brings, so the crystal may be unstable against one.", "The hull is built from a list of measured and predicted phases of these elements, in the same method. Most of those were relaxed by a learned potential and then loosely by DFT, which in a few left the potential's cell as it was.", "A label such as As1 counts that element's sites, in the structure's order.", "The formation energy is relative to bcc Cs, black As (not its usual form), O₂ molecules and F₂ molecules.", "Our list of phases has no other structure of this formula, so none was compared.", "The gap of a halide in r²SCAN is typically 25 to 35% too narrow, by our tests."], "values": {"formation_energy_eV_per_atom": -2.562, "energy_above_hull_meV_per_atom": 3, "cohesive_energy_eV_per_atom": 3.81, "band_gap_eV": 5.37, "gap_is_direct": false, "least_direct_gap_eV": 5.39, "density_g_per_cm3": 3.91, "volume_Å3_per_atom": 17.6, "magnetic_order": "none", "dimensions_of_bonding": 3, "is_polar": false, "nearest_neighbours_Å": {"As–F": 1.74, "As–O": 1.77, "Cs–F": 3.12}, "neighbours": {"Cs": "12 F at 3.12 to 3.67 Å and 1 O at 3.40 Å [2 more F at 4.30 to 4.33 Å]", "As1 and As2": "5 F at 1.74 to 1.77 Å and 1 O at 1.77 to 1.78 Å [AsF₅O octahedron, angles 87 to 96°]", "O": "2 As at 1.77 and 1.78 Å (133° apart) and 2 Cs at 3.40 Å", "F1, F2, F3, F6 and F7": "1 As at 1.74 to 1.76 Å and 2 Cs at 3.12 to 3.24 Å", "F4": "1 As at 1.74 Å and 4 Cs (2 at 3.65 and 2 at 3.67 Å)", "F5": "1 As at 1.77 Å and 3 Cs (1 at 3.20, 1 at 3.24 and 1 at 3.26 Å)"}, "shortest_distances_of_other_pairs_Å": {"Cs–As": 4.08}, "lowest_mixture_of_other_formulas": [{"formula": "CsAsF6", "space_group": "R-3", "share_of_atoms": 0.533, "formation_energy_eV_per_atom": -2.666, "structure_is_from": "the Materials Project"}, {"formula": "CsAsOF4", "space_group": "P2_1/c", "share_of_atoms": 0.467, "formation_energy_eV_per_atom": -2.449, "structure_is_from": "the Materials Project"}], "energy_above_that_mixture_meV_per_atom": 3}, "structure": {"cell": {"a": 5.596, "b": 10.686, "c": 9.134, "beta": 104.79}, "sites": [["Cs", "4f", 0.1812, 0.0138, 0.2536], ["As", "2e", 0.2747, 0.25, 0.6147], ["As", "2e", 0.4885, 0.25, 0.981], ["O", "2e", 0.5037, 0.25, 0.7888], ["F", "2e", 0.0215, 0.25, 0.6923], ["F", "2e", 0.0658, 0.25, 0.4344], ["F", "2e", 0.4872, 0.25, 0.173], ["F", "2e", 0.5115, 0.25, 0.5226], ["F", "4f", 0.2664, 0.0846, 0.6079], ["F", "4f", 0.2623, 0.133, 0.9528], ["F", "4f", 0.2809, 0.6352, 0.9778]], "relaxed_in": "r²SCAN", "before_relaxation": {"source": "a calculated one from the Materials Project", "space_group": "P2_1/m", "cell": {"a": 5.705, "b": 10.927, "c": 9.391, "beta": 105.29}, "sites": [["Cs", "4f", 0.1759, 0.0157, 0.2527], ["As", "2e", 0.2749, 0.25, 0.6136], ["As", "2e", 0.4944, 0.25, 0.9774], ["O", "2e", 0.5073, 0.25, 0.7864], ["F", "2e", 0.0213, 0.25, 0.6897], ["F", "2e", 0.0647, 0.25, 0.4337], ["F", "2e", 0.5011, 0.25, 0.1691], ["F", "2e", 0.5119, 0.25, 0.5232], ["F", "4f", 0.2672, 0.0849, 0.6064], ["F", "4f", 0.2683, 0.1332, 0.9514], ["F", "4f", 0.2729, 0.6357, 0.9834]]}}, "notes_on_the_results": {"notes": ["Through its 1 O and 5 F, each As shares a corner with 1 As (As–O–As 133°). That count leaves out Cs.", "No moments survive from a start with parallel spins.", "The band gap is indirect, from a point near k = (0.34, 0, 0.35) to Γ. The least direct gap lies at Γ. Here k is in the reciprocal axes of the conventional cell."]}, "run_times": {"relaxation_and_ground_state": ["r²SCAN single point, 2 runs (30 atoms): 15 s (24 k-points, spin-polarised) and 16 s (84 k-points) on 16 vCPUs (AMD EPYC).", "r²SCAN relaxation (30 atoms, 24 k-points, 6 steps): 15 s on 16 vCPUs (AMD EPYC).", "r²SCAN single point with band energies, 2 runs (30 atoms, 24 k-points): 11 s (bands at 27 k-points) and 17 s (bands at 41 k-points) on 16 vCPUs (AMD EPYC).", "Together these used 20 vCPU-minutes."]}}